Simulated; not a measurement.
{"formula": "Sc13Ag2", "space_group": "P-1", "property": "electric field gradients and quadrupole couplings", "method": {"name": "r²SCAN", "program": "dft", "known_error": "In our tests on 74 crystals, none a known magnet or with a U, 83 quadrupole couplings lay typically 10% from the measured ones, but small ones can be far off, and in four salts with nearly degenerate d orbitals Fe's Mössbauer splittings were mostly 1.6 to 3 times too large."}, "notes": ["The gradients are for atoms at rest. Vzz is the tensor's principal value of largest size. A coupling is the size of eQVzz/h, for the isotope's tabulated quadrupole moment Q (Stone, IAEA, INDC(NDS)-0833, 2021). A site's number counts its element's sites in the structure's order.", "The gradients are those of the magnetic state, whose order, uneven filling of the orbitals or slight distortion can give a site a gradient or an asymmetry that the structure's symmetry forbids. Where it makes a site's atoms differ, the largest is given. An NQR line leaves out the hyperfine field of that order, which would split it.", "The remaining notes are on the crystal's structure and ground state.", "r²SCAN can give a metal moments that are too large, or that the real one lacks, and can choose the wrong order."], "caution": "Some of these results are doubtful; see the notes after them.", "values": {"sites": {"Sc1": {"Vzz_1e21_V_per_m2": -1.49, "asymmetry": 0.39, "Vzz_axis": "at 12° to its shortest bond (to Ag)", "isotope": "45Sc", "quadrupole_coupling_size_MHz": 7.93, "highest_NQR_line_MHz": 1.67}, "Sc2": {"Vzz_1e21_V_per_m2": 0.88, "asymmetry": 0.23, "Vzz_axis": "at 79° to its shortest bond (to Ag)", "isotope": "45Sc", "quadrupole_coupling_size_MHz": 4.68, "highest_NQR_line_MHz": 0.998}, "Sc3": {"Vzz_1e21_V_per_m2": 1.17, "asymmetry": 0.29, "Vzz_axis": "at 80° to its shortest bond (to Sc)", "isotope": "45Sc", "quadrupole_coupling_size_MHz": 6.2, "highest_NQR_line_MHz": 1.32}, "Sc4": {"Vzz_1e21_V_per_m2": -1.19, "asymmetry": 0.7, "Vzz_axis": "at 16° to its shortest bond (to Ag)", "isotope": "45Sc", "quadrupole_coupling_size_MHz": 6.33, "highest_NQR_line_MHz": 1.28}, "Sc5": {"Vzz_1e21_V_per_m2": -1.42, "asymmetry": 0.78, "Vzz_axis": "at 90° to its shortest bond (to Sc)", "isotope": "45Sc", "quadrupole_coupling_size_MHz": 7.57, "highest_NQR_line_MHz": 1.52}, "Sc6": {"Vzz_1e21_V_per_m2": -1.12, "asymmetry": 0.72, "Vzz_axis": "at 84° to its shortest bond (to Ag)", "isotope": "45Sc", "quadrupole_coupling_size_MHz": 5.96, "highest_NQR_line_MHz": 1.21}, "Sc7": {"Vzz_1e21_V_per_m2": -1.3, "asymmetry": 0.43, "Vzz_axis": "at 27° to its shortest bond (to Ag)", "isotope": "45Sc", "quadrupole_coupling_size_MHz": 6.92, "highest_NQR_line_MHz": 1.45}, "Ag": {"Vzz_1e21_V_per_m2": 3.65, "asymmetry": 0.42}}}, "structure": {"cell": {"a": 6.144, "b": 8.097, "c": 7.939, "alpha": 66.16, "beta": 82.75, "gamma": 79.45}, "sites": [["Sc", "1a", 0, 0, 0], ["Sc", "2i", 0.1126, 0.7388, 0.4788], ["Sc", "2i", 0.1994, 0.1518, 0.2293], ["Sc", "2i", 0.2479, 0.577, 0.9488], ["Sc", "2i", 0.3142, 0.9694, 0.6594], ["Sc", "2i", 0.3787, 0.3888, 0.4083], ["Sc", "2i", 0.4957, 0.7903, 0.1464], ["Ag", "2i", 0.064, 0.3807, 0.7705]], "relaxed_in": "r²SCAN", "starting_structure": "a calculated one from the Alexandria database"}, "ground_state": {"method": "r²SCAN", "program": "dft", "energy_above_hull_meV_per_atom": 69, "magnetic_order": "ferromagnetic", "kind_of_order_is_decided_in_this_method": false}, "notes_on_the_results": {"notes": ["At Ag, a coarser mesh of k-points may change the gradient by up to a quarter, or by 0.04 × 10²¹ V/m² where it is small.", "The remaining notes are on the crystal's structure and ground state.", "The magnetic order is undecided, since the lowest states are too close to rank with confidence."]}, "run_times": {"this_property": ["r²SCAN single point with electric field gradients, 2 runs (15 atoms, spin-polarised): 3.5 min (280 k-points) and 5.1 min (576 k-points) on 16 vCPUs (AMD EPYC)."]}}